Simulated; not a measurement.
{"formula": "K4Ru2OCl10", "space_group": "I4/mmm", "property": "band gap", "method": {"name": "HSE06, without phonons or spin–orbit coupling, but for the values that name the coupling", "program": "dft"}, "notes": ["Coordinates of k are in the reciprocal axes of the conventional cell."], "structure": {"cell": {"a": 7.055, "c": 16.827}, "sites": [["K", "4c", 0, 0.5, 0], ["K", "4d", 0, 0.5, 0.25], ["Ru", "4e", 0, 0, 0.1059], ["O", "2a", 0, 0, 0], ["Cl", "4e", 0, 0, 0.2436], ["Cl", "16m", 0.2381, 0.2381, 0.114]], "relaxed_in": "r²SCAN+rVV10", "starting_structure": "a calculated one from the Materials Project"}, "values": {"band_gap_eV": 1.57, "gap_type": "direct", "valence_top_at": "zone-boundary point k = (0.5, 0.5, 0)", "conduction_bottom_at": "zone-boundary point k = (0.5, 0.5, 0)", "least_direct_gap_eV": 1.57, "band_gap_with_spin_orbit_eV": 1.52}, "ground_state": {"method": "r²SCAN+rVV10", "program": "dft", "energy_above_hull_meV_per_atom": 0, "band_gap_eV": 0.75, "magnetic_order": "none"}, "notes_on_the_results": {"notes": ["The conduction bands are as low at a point near k = (0.37, 0.01, 1), to within 0.01 eV.", "The gap with spin–orbit coupling is HSE06's, less the 0.05 eV that the coupling takes from the gap in r²SCAN on this structure."], "on_the_method": {"known_error": "In our tests on 13 compounds of Ru, Rh or Os without moments, to which it gave under 2.3 eV, HSE06's gap was always wider than the measured one, by 0.35 eV on average."}}, "run_times": {"this_property": ["HSE06 single point with band energies (17 atoms, 32 k-points, bands at 3 k-points): 37 s on 16 vCPUs (AMD EPYC).", "r²SCAN single point, 2 runs (17 atoms): 10 s (32 k-points) and 21 s (147 k-points) on 4 vCPUs (AMD EPYC).", "r²SCAN single point with band energies (17 atoms, 75 k-points, bands at 36 k-points): 9 s on 16 vCPUs (AMD EPYC).", "r²SCAN single point with band energies (17 atoms, 75 k-points, bands at 14 k-points): 19 s on 4 vCPUs (AMD EPYC).", "r²SCAN+SOC single point with band energies (17 atoms, 32 k-points, with a search for the band edges over many further k-points): 23 s on 16 vCPUs (AMD EPYC).", "Together these used 22 vCPU-minutes.", "Of these, the runs added for a study of the band edges with spin–orbit coupling (methods run: r²SCAN, r²SCAN+SOC) used 12 vCPU-minutes.", "A calculation may also rest on runs that weren't added for it."]}}